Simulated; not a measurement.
{"material": "P6₃/mmc Ti(10-10) on Fm-3m LaTe(100)", "family": "joints between two conductors", "design": {"substrate": "LaTe", "film": "Ti", "fit": 1}, "method": "One abrupt interface between two stoichiometric slabs in vacuum, at 0 K, with the film strained to the substrate. Indices are on the axes of each space group's standard setting. Each crystal was relaxed beforehand in r²SCAN+rVV10 in VASP. The learned potential PET-MAD ranked its faces and endings, and with D3 chose the arrangement, and but for magnetic metals and some other magnets set the film's thinning and inner displacements and each slab's far face, which DFT holds as they are. r²SCAN+rVV10 in our DFT code (PAW, 480 eV, dipole correction) relaxed up to 6 Å on each side of the interface, and the same atoms of each slab alone, for up to three pairs of endings. The values are those of the pair with the highest work of separation less the cost of its two cuts, which is the potential's less what the bare slabs gain in DFT.", "check_against_measurements": {"summary": "The works were compared with published values for 30 pairs. The 6 pairs of solid elements, whose values rest on estimated surface energies, were 0.27 J/m² off (root mean square), but the 24 of a metal on a carbide, nitride or boride, mostly measured as liquid drops and then raised by 28% (the median by which the solid metals' calculated surface energies exceed their liquids' measured surface tensions), were 1.3 J/m² too high on average, and their differences hardly beat predicting none (1.15 against 1.26 J/m²). The work functions of 41 faces, nearly all of elements, were 0.31 eV off, and 0.11 eV too low on average. Works between other compounds, and the distance, are unchecked. About a fifth of the library was added after this comparison: most of its magnets, ordered alloys and semimetals, every crystal of over 24 atoms, and those with Pr, Nd or a noble gas.", "properties": {"work of separation": {"bar": "missed, with an error in a change of 1.18 J/m², against a bar of 0.45 and 1.44 for predicting no change", "least_change_taken_as_resolved": "1.45 J/m²"}, "contact potential": {"bar": "missed, with an error in a change of 0.41 eV, against a bar of 0.30 and 0.82 for predicting no change", "least_change_taken_as_resolved": "0.45 eV"}}}, "warnings": ["Nothing tests how far the two crystals would react in time, or whether this interface could be grown. Other faces, endings or oxygen contents can give very different values."], "substrate": {"formula": "LaTe", "space_group": "Fm-3m", "lattice_lengths_A": [6.466, 6.466, 6.466], "face": "(100)", "cells_in_the_ending": 1, "outer_planes_before_relaxing": "LaTe, LaTe at 3.2 Å", "on_the_relaxed_bare_face": "each element's outermost atom lies at a depth of 0.0 Å for Te and 0.5 Å for La", "bare_work_function_eV": 2.85}, "film": {"formula": "Ti", "space_group": "P6_3/mmc", "lattice_lengths_A": [2.93, 2.93, 4.638], "face": "(10-10)", "cells_in_the_ending": 1, "outer_planes_before_relaxing": "Ti, Ti at 0.8 Å, Ti at 2.5 Å", "note": "The lattice lengths are the unstrained crystal's, and the bare levels the strained film's.", "bare_work_function_eV": 4.03}, "fit": "3 cells of Ti(10-10) on 2 of LaTe(100), with [0001] along [011], in 41.8 Å² and 46 atoms; the film is strained by +4.0% and −1.4% in the plane and −1.7% along its normal", "values": {"work_of_separation_J_per_m2": 2.26, "shortest_distance_across_A": 2.75, "contact_potential_eV": 1.18}, "standard_errors": {}, "definitions": {"work_of_separation_J_per_m2": "The energy to part the interface into two relaxed slabs, with the film still strained.", "shortest_distance_across_A": "The shortest distance between an atom of the substrate and one of the film.", "contact_potential_eV": "The film's work function less the substrate's, on the bare faces that join."}, "search": ["the learned potential PET-MAD, with D3's dispersion, relaxed 32 placings, and has a work of separation of 2.13 J/m² for this one", "LaTe ends, before relaxing and in one cell of its face, in LaTe, LaTe at 3.2 Å", "Ti ends, before relaxing and in one cell of its face, in Ti, Ti at 0.8 Å, Ti at 2.5 Å"], "other_endings": [], "bonding": "shortest distance across 2.75 Å (Ti–Te, the film's atom first); contacts within 1.17 times their covalent radii and 0.7 Å of both atoms' shortest: Ti–Te 7.2 per nm² at 2.75–2.95 Å, Ti–La 14.3 per nm² at 3.23–3.43 Å", "structure": {"cell_A": [[4.572, 0.0, 0.0], [0.0, 9.145, 0.0], [0.0, 0.0, 36.0]], "symbols": "La Te La Te La Te La Te La Te La Te La Te La Te Ti Ti Ti Ti Ti Ti Ti Ti Ti Ti Ti Ti Ti Ti Ti Ti Ti Ti Ti Ti Ti Ti Ti Ti Ti Ti Ti Ti Ti Ti", "substrate_atoms": 16, "positions_from_the_learned_potential_A": [[2.3, 2.28, 6.93], [0.02, 9.14, 6.52], [0.01, 9.14, 9.85], [2.29, 2.28, 10.0], [2.28, 2.28, 13.05], [4.57, 9.12, 13.2], [4.57, 0.09, 16.59], [2.29, 2.27, 16.12], [2.3, 6.85, 6.93], [0.02, 4.56, 6.52], [0.01, 4.57, 9.85], [2.29, 6.85, 10.0], [2.28, 6.85, 13.2], [4.57, 4.58, 13.2], [0.0, 4.46, 16.59], [2.28, 6.84, 16.52], [4.56, 3.77, 29.48], [2.28, 2.24, 28.76], [4.56, 2.26, 27.11], [2.28, 0.73, 26.4], [4.57, 3.78, 24.65], [2.28, 2.26, 23.91], [4.57, 2.26, 22.2], [2.28, 0.77, 21.43], [4.56, 3.78, 19.74], [2.28, 2.27, 18.87], [4.56, 6.82, 29.48], [2.28, 5.29, 28.76], [4.56, 5.3, 27.11], [2.28, 3.77, 26.4], [4.57, 6.83, 24.65], [2.28, 5.3, 23.91], [4.56, 5.31, 22.15], [2.28, 3.74, 21.43], [4.56, 6.84, 19.75], [2.28, 5.29, 19.05], [4.56, 0.72, 29.48], [2.28, 8.34, 28.76], [4.56, 8.35, 27.11], [2.28, 6.82, 26.4], [4.57, 0.74, 24.65], [2.28, 8.35, 23.91], [4.56, 8.35, 22.15], [2.27, 6.82, 21.44], [4.57, 0.75, 19.74], [2.28, 8.38, 19.05]], "relaxed_positions_A": [[2.3, 2.28, 6.93], [0.02, 9.14, 6.52], [0.01, 9.14, 9.85], [2.29, 2.28, 10.0], [2.29, 2.28, 13.07], [4.58, 9.12, 13.22], [4.57, 0.1, 16.63], [2.29, 2.27, 16.15], [2.3, 6.85, 6.93], [0.02, 4.56, 6.52], [0.01, 4.57, 9.85], [2.29, 6.85, 10.0], [2.29, 6.85, 13.17], [4.58, 4.57, 13.22], [-0.0, 4.45, 16.63], [2.29, 6.84, 16.58], [4.56, 3.78, 29.55], [2.28, 2.25, 28.83], [4.56, 2.27, 27.19], [2.28, 0.74, 26.47], [4.57, 3.8, 24.72], [2.28, 2.27, 23.98], [4.57, 2.27, 22.26], [2.28, 0.79, 21.49], [4.57, 3.76, 19.79], [2.28, 2.27, 18.89], [4.56, 6.83, 29.55], [2.28, 5.3, 28.83], [4.56, 5.31, 27.19], [2.28, 3.79, 26.47], [4.57, 6.84, 24.72], [2.28, 5.32, 23.98], [4.57, 5.33, 22.2], [2.28, 3.75, 21.49], [4.57, 6.84, 19.8], [2.28, 5.25, 19.06], [4.56, 0.73, 29.55], [2.28, 8.35, 28.83], [4.56, 8.36, 27.19], [2.28, 6.83, 26.47], [4.57, 0.75, 24.72], [2.28, 8.36, 23.98], [4.57, 8.36, 22.2], [2.28, 6.84, 21.47], [4.57, 0.78, 19.79], [2.28, 8.43, 19.06]], "largest_force_eV_per_A": 0.074}, "run_times": ["structure search with the learned potential PET-MAD and D3 (46 atoms): 85 s on 16 vCPUs (AMD EPYC).", "r²SCAN+rVV10 relaxation of a slab in our DFT code, 3 runs (16 to 46 atoms): 30 to 342 s each on 16 vCPUs (AMD EPYC, Intel Xeon).", "r²SCAN+rVV10 single point of a slab in our DFT code, 3 runs (16 to 46 atoms): 30 to 101 s each on 16 vCPUs (AMD EPYC)."]}